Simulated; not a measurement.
{"film": "amorphous In–Zn oxide (In:Zn = 1:3)", "defect": "one H in an oxygen vacancy", "method": "Plane-wave PAW DFT in VASP 6.6.1, with the potentials In_d, Ga_d_GW, Zn, O and H, at 450 eV, in a periodic amorphous cell of about 72 metal atoms, made self-consistent at the one k-point (¼, ¼, ¼). Each run begins with a rough one in PBEsol, which in a charged cell gives a BRMIX warning, as it starts from neutral atoms. Every run is a single point at a structure that r²SCAN relaxed in our DFT code, in a cell that a learned potential had quenched. A defect's structure is a minimum from a search about one site. It needn't be the lowest there, nor its charge the stable one. The cell has one defect for about 100 O, and a uniform background cancels any charge. Its O are matched to the perfect film's by the least movement, which also names any vacant site, and a distance from the defect is from the nearest of that site and its H. r²SCAN and LAK are meta-GGAs, and HSE06 is a screened hybrid. A quadrupole coupling, as NMR sees it, is C_Q = eQV_zz/h, where V_zz is the largest principal value in size of the electric field gradient at the nucleus, with the atoms at rest and no spin. η is that tensor's asymmetry, from 0 to 1, and near 1 the sign of C_Q means little. Q is 2.85783 for ²H, −25.58 for ¹⁷O, 772 for ¹¹⁵In, 107 for ⁷¹Ga and 122 for ⁶⁷Zn, in mb (Pyykkö, Mol. Phys. 116, 1328, 2018), the last good to 8%. The cores are frozen, so their polarisation is left out. The atoms described are any H, any hydroxyl's O, the nearest metal to any H on metal and, where electrons are trapped, the nearby metal or pair of metals whose spheres gain most s electrons in r²SCAN. Beside an H, those must also match the metals that hold the electrons in our DFT code. If that leaves no O or no metal, the most changed one is added, which is that within 4 Å whose 1s level the defect moves most, up or down. In, Ga and Zn count as bonded to O within 2.65, 2.35 and 2.5 Å, and to H within 2.45, 2.2 and 2.25, and H to O within 1.3.", "film's_making": "The film is modelled by 7 cubic, periodic and stoichiometric cells of 153 atoms, with no surface and no hydrogen of their own. A learned potential cooled each from a melt, at 30 K/ps from 1,900 to 700 K, at no pressure. Most compositions were cooled more slowly, but those like this one then tend to crystallise. 3 more of this film's cells were dropped for beginning to crystallise. r²SCAN relaxed the cells to zero pressure, though a cube keeps a shear stress of about 1 GPa, and aged them: it put a vacancy (neutral, and +2) or a proton at each O, or a hydride beside each metal atom, relaxed, undid that and relaxed again, and kept any form that was over 0.04 eV lower with no O–O or metal–metal bond. A wider search can still find lower ones. A sputtered or ALD film isn't made so, and its structure may differ.", "known_errors": "Against PySCF's r²SCAN with all electrons in 11 small molecules, the gradients at In, Ga and Zn were on average 10 to 12% too small with the usual potentials, and 2 to 4% with semicore ones, which free the next s and p shells. With either they were about 4% too small at O, and 3% too large at H. In four cells of amorphous InGaZnO₄, semicore potentials raised In's by 10%, Ga's by 9% and Zn's by 4%. No value here is corrected for that. In five defects' cells with the usual potentials, a cutoff of 600 eV or four k-points moved an element's in r²SCAN by under 1% on average. No larger cell was tried, and no second code has repeated a film.", "lab_check": "Against seven measured couplings of Zn, Ga and O in crystalline oxides and hydroxides, r²SCAN's median miss was 20%, which misses our bar of 15%, LAK's 20% and HSE06's 18%. r²SCAN's were 20 to 26% too small at three Ga, 43% at the one Zn, and up to 17% too large at three O. With semicore potentials, which we tried afterwards, its median miss was 18%. We found none at In or H, or in a film.", "series": "Quadrupole couplings: single H atoms in oxygen vacancies in amorphous In–Zn oxide (In:Zn = 1:3)", "cell": {"name": "cell 3, site 128, from a later search", "atoms_with_no_defect": "In18 Zn54 O81", "side_Å": 12.39, "film's_density_g/cm³": 6.03}, "charge": "−1", "hydrogen_is": "H on metal", "metals_about_the_vacant_site_in_the_perfect_film": "InZn3", "atoms_within_4_Å_of_the_defect_or_described_below,_by_their_numbers_in_this_cell,_xyz_in_Å": "the vacant site: 1.41 1.09 0.40; H 152: 0.00 0.00 0.00; In 5: 0.88 1.52 -0.97; Zn 64: 0.40 -0.59 1.50; Zn 65: 1.99 2.65 1.19; Zn 44: 3.21 0.60 0.09; O 90: 0.22 -2.41 0.72; O 140: -1.06 2.30 -0.38; O 81: 1.35 -0.20 -2.20; O 135: -1.34 0.04 2.23; In 15: 1.30 -2.15 -1.20; O 117: 0.53 2.73 2.63; In 7: -1.73 -2.38 -0.03; O 76: -0.75 -2.04 -2.02; Zn 28: -2.62 1.19 -0.80; O 73: 1.98 -0.92 2.55; O 111: -2.97 -0.78 -0.39; In 11: -1.36 2.18 1.77; O 113: 3.10 -1.46 -0.26; Zn 69: -0.36 -0.40 -3.21; O 125: 1.40 3.06 -2.34; O 142: 4.51 0.14 1.51; O 149: 4.11 0.83 -1.68; O 98: 3.71 3.25 1.93; O 109: 1.61 4.62 0.64; Zn 29: -3.18 -0.52 1.58; O 100: -0.94 1.35 -3.51; O 151: -3.37 1.79 1.03; Zn 71: 2.92 0.42 -3.22", "about_this_form": ["In r²SCAN this form's highest filled level lies over the conduction edge or within 0.3 eV of it, so in a larger cell the band may take its electrons.", "Its H is bonded as at charge +1, and metals nearby trap the two further electrons. Except in Ga-rich films with no In, such forms nearly always lie over their site's form at +1 in HSE06, even with the Fermi level at the conduction edge."], "nuclei": [{"nucleus": "²H of atom 152", "is": "an H on metal", "neighbours_(and_how_many_O_each_metal_has)": "Zn at 1.66 Å (3 O), In at 2.01 Å (3 O); nearest O at 2.53 and 2.56 Å", "C_Q_MHz": {"r²SCAN": 0.053, "LAK": 0.055, "HSE06": 0.055}, "η": {"r²SCAN": 0.26, "LAK": 0.25, "HSE06": 0.27}}, {"nucleus": "¹⁷O of atom 100", "is": "the most changed O within 4 Å", "neighbours_(and_how_many_O_each_metal_has)": "Zn at 1.87 Å (4 O), Zn at 1.92 Å (4 O), Zn at 1.96 Å (4 O)", "from_the_defect_Å": 3.88, "in_the_perfect_film": "Zn at 1.92 Å (4 O), Zn at 2.02 Å (5 O), Zn at 2.06 Å (4 O), In at 2.24 Å (5 O)", "moved_from_there_Å": 0.23, "in_the_perfect_film_in_r²SCAN": {"C_Q_MHz": 2.6, "η": 0.81}, "C_Q_MHz": {"r²SCAN": 4.2, "LAK": 3.89, "HSE06": 4.38}, "η": {"r²SCAN": 0.67, "LAK": 0.74, "HSE06": 0.65}}, {"nucleus": "⁶⁷Zn of atom 64", "is": "the nearest metal to an H on metal", "neighbours": "O at 1.93, 1.99 and 1.99 Å; H at 1.66 Å; nearest metal Zn at 2.82 Å", "from_the_defect_Å": 1.66, "in_the_perfect_film": "O at 1.93, 1.99, 1.99 and 2.03 Å; nearest metal Zn at 2.89 Å", "moved_from_there_Å": 0.29, "in_the_perfect_film_in_r²SCAN": {"C_Q_MHz": 16.0, "η": 0.81}, "C_Q_MHz": {"r²SCAN": -18.9, "LAK": -19.3, "HSE06": -19.9}, "η": {"r²SCAN": 0.93, "LAK": 0.93, "HSE06": 0.89}}, {"nucleus": "¹¹⁵In of atom 5", "is": "a metal with a share of the trapped electrons", "neighbours": "O at 2.12, 2.16 and 2.18 Å; H at 2.01 Å; nearest metal Zn at 2.68 Å", "from_the_defect_Å": 1.53, "in_the_perfect_film": "O at 2.03, 2.10, 2.14, 2.19 and 2.24 Å; nearest metal Zn at 2.90 Å", "moved_from_there_Å": 0.68, "s_electrons_gained_in_r²SCAN": 0.07, "in_the_perfect_film_in_r²SCAN": {"C_Q_MHz": 112, "η": 0.47}, "C_Q_MHz": {"r²SCAN": 73, "LAK": 79, "HSE06": 83}, "η": {"r²SCAN": 0.53, "LAK": 0.34, "HSE06": 0.4}}, {"nucleus": "⁶⁷Zn of atom 65", "is": "a metal with a share of the trapped electrons", "neighbours": "O at 1.96, 2.06 and 2.08 Å; nearest metal Zn at 2.62 Å", "from_the_defect_Å": 1.84, "in_the_perfect_film": "O at 1.94, 1.95, 2.00 and 2.02 Å; nearest metal Zn at 2.86 Å", "moved_from_there_Å": 0.28, "s_electrons_gained_in_r²SCAN": 0.07, "in_the_perfect_film_in_r²SCAN": {"C_Q_MHz": 16.1, "η": 0.78}, "C_Q_MHz": {"r²SCAN": 13.8, "LAK": 14.7, "HSE06": 14.6}, "η": {"r²SCAN": 0.66, "LAK": 0.72, "HSE06": 0.75}}], "other_atoms_within_4_Å": {"columns": "the atom (and its neighbours), its distance from the defect in Å, C_Q in MHz in the perfect film in r²SCAN, the same here in r²SCAN, LAK and HSE06, and η here in r²SCAN", "rows": ["Zn 44 (3 O, was 4 O) 1.89 16.6 17.0 17.9 17.7 0.44", "O 90 (In2Zn2) 2.53 1.55 -2.01 -1.92 -2.15 0.43", "O 140 (In2Zn2) 2.56 -1.60 -1.72 -1.56 -1.81 0.29", "O 81 (In2Zn2) 2.59 2.49 -1.87 -1.79 -2.00 0.92", "O 135 (InZn3) 2.60 -2.52 -1.96 -1.88 -1.92 0.49", "In 15 (6 O) 2.78 -73 69 68 72 0.46", "O 117 (In2Zn2) 2.90 1.78 1.61 1.47 1.66 0.34", "In 7 (5 O) 2.94 -196 -218 -217 -230 0.53", "O 76 (In2Zn2) 2.97 2.25 2.49 2.31 2.59 0.48", "Zn 28 (4 O) 2.99 -27.1 -26.7 -27.0 -28.1 0.80", "O 73 (InZn3) 3.00 -2.21 -2.64 -2.48 -2.77 0.47", "O 111 (In2Zn2) 3.09 3.06 2.82 2.58 3.03 0.82", "In 11 (6 O) 3.13 158 150 149 159 0.72", "O 113 (In2Zn2) 3.14 2.21 1.66 1.52 1.84 0.79", "Zn 69 (4 O) 3.25 22.1 -21.9 -22.0 -23.3 0.96", "O 125 (InZn3) 3.38 -3.49 2.72 2.54 2.86 0.93", "O 142 (InZn3) 3.42 1.66 1.51 1.46 1.55 0.78", "O 149 (Zn4) 3.42 2.59 2.33 2.21 2.43 0.53", "O 98 (Zn4) 3.51 1.54 1.21 1.20 1.20 0.46", "O 109 (InZn3) 3.54 -1.67 -1.46 -1.33 -1.63 0.48", "Zn 29 (5 O) 3.58 -15.4 -12.1 -12.4 -12.6 0.18", "O 151 (InZn4) 3.95 1.84 -1.61 -1.55 -1.66 0.99", "Zn 71 (4 O) 3.99 18.6 19.3 19.6 19.7 0.76"]}, "run_times": ["r²SCAN ground state, with core levels and field gradients, in VASP, 2 runs (153 atoms): 362 to 547 s each on 16 vCPUs (AMD EPYC, Intel Xeon).", "LAK ground state, with core levels and field gradients, in VASP (153 atoms): 495 s on 16 vCPUs (AMD EPYC).", "HSE06 ground state, with core levels and field gradients, in VASP (153 atoms): 2,763 s on 16 vCPUs (AMD EPYC)."]}